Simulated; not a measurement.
{"material": "amorphous Co₆₇B₂₄Si₉", "nominal_atomic_percent": {"B": 24.0, "Co": 67.0, "Si": 9.0}, "how_its_cells_were_made": "The learned potential PET-OMat-S 1.0 cooled 4 melts of about 100 atoms (starting temperature 2400 to 2700 K) at 67 to 75 K/ps, with its pressure corrected to DFT's, to 45% of their starting temperature, and then to 300 K in a few ps. VASP, in r²SCAN at one k-point, with collinear spin from a ferromagnetic start, then relaxed each glass's atoms and volume at 0 K. So fast a quench leaves more disorder than a real glass has, and the composition may really crystallise or unmix.", "cell": "Number 1 of 4. One cell's values scatter about the glass's.", "atoms_in_the_cell": {"B": 24, "Co": 66, "Si": 9}, "structure": {"method": "A learned potential's quench, relaxed in r²SCAN by VASP.", "cubic_cell_side_angstrom": 9.796, "positions_angstrom": {"B": [[1.04, 2.96, 6.8], [9.14, 8.22, 1.84], [7.18, 5.0, 0.49], [2.32, 3.97, 4.25], [7.67, 6.06, 3.38], [0.03, 8.23, 4.91], [1.77, 5.7, 9.61], [9.47, 1.8, 6.84], [6.03, 6.33, 5.46], [6.21, 1.26, 2.0], [0.09, 5.78, 6.82], [3.45, 1.3, 7.52], [9.03, 3.79, 4.22], [4.73, 4.12, 8.46], [4.29, 1.35, 9.07], [7.48, 7.29, 8.2], [3.61, 6.87, 7.27], [1.02, 8.57, 9.03], [1.15, 8.8, 7.04], [8.2, 0.41, 9.51], [3.78, 8.96, 4.79], [5.3, 2.76, 9.45], [7.0, 3.68, 6.56], [9.17, 6.58, 2.71]], "Co": [[9.23, 1.97, 1.05], [4.71, 0.48, 3.2], [2.97, 3.78, 2.32], [2.7, 5.91, 1.54], [4.8, 6.79, 1.19], [1.69, 7.0, 8.11], [7.44, 9.25, 7.8], [4.19, 1.85, 1.2], [9.76, 0.45, 3.24], [6.86, 2.97, 0.96], [4.71, 4.36, 0.74], [5.2, 2.4, 7.47], [8.15, 8.21, 3.62], [5.8, 8.8, 4.75], [1.69, 0.97, 6.78], [2.85, 5.25, 6.38], [7.92, 2.48, 3.02], [6.23, 0.94, 9.68], [3.62, 8.03, 2.99], [9.09, 0.05, 5.77], [5.67, 7.5, 7.14], [6.28, 8.38, 9.72], [2.49, 0.39, 9.17], [4.33, 4.6, 4.31], [7.02, 4.54, 4.6], [7.53, 5.79, 6.75], [0.96, 4.16, 0.71], [7.92, 2.3, 5.46], [0.82, 4.46, 5.43], [7.81, 1.88, 8.05], [4.19, 0.86, 5.68], [0.85, 5.18, 3.06], [6.76, 4.03, 8.5], [9.31, 7.68, 7.13], [3.12, 8.76, 6.78], [3.53, 5.57, 8.8], [7.81, 9.79, 1.61], [2.34, 0.23, 2.38], [9.13, 6.24, 4.81], [8.95, 3.84, 7.17], [8.75, 8.2, 9.58], [9.71, 0.17, 8.19], [5.37, 2.88, 2.99], [5.21, 4.87, 6.65], [5.0, 9.7, 7.91], [5.97, 6.11, 9.05], [0.66, 2.87, 2.87], [3.07, 2.05, 3.84], [0.47, 9.66, 0.92], [8.6, 4.61, 1.93], [0.98, 7.8, 3.11], [3.06, 3.0, 8.95], [2.34, 8.07, 0.78], [1.54, 7.14, 5.66], [1.81, 9.56, 4.73], [0.67, 2.3, 8.71], [1.3, 4.56, 8.01], [2.97, 2.97, 6.07], [8.86, 5.82, 8.86], [3.99, 7.9, 8.96], [6.26, 4.87, 2.3], [7.49, 6.85, 1.44], [4.13, 7.01, 5.33], [0.6, 2.07, 4.98], [5.72, 6.61, 3.53], [0.39, 6.66, 0.93]], "Si": [[6.06, 8.56, 2.41], [7.3, 0.54, 3.92], [8.76, 3.64, 9.46], [6.45, 0.7, 6.25], [1.84, 2.03, 0.99], [7.58, 7.9, 5.8], [2.68, 6.13, 3.88], [5.45, 2.8, 5.23], [4.27, 9.41, 0.92]]}}, "density": {"method": "The volume that VASP's r²SCAN gave after the learned potential's quench.", "known_error": "Against 31 measured amorphous metals it was 3% high on average, and its root-mean-square error in a change was 9%.", "g_per_cm3": 7.78}}